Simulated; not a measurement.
{"formula": "Cs4PbBr6", "space_group": "R-3c", "property": "the gap and the moments in a hybrid functional", "method": {"name": "a hybrid functional, starting from the crystal as relaxed in r²SCAN+rVV10", "program": "dft", "settings": {"hybrid": "r2SCAN0"}, "run_in": "r²SCAN0", "as_run": ["The DFT code calculated the crystal as relaxed in r²SCAN+rVV10, with no atom moved, in r²SCAN0, which has 25% exact exchange at every range, with the rest of exchange and correlation from r²SCAN."], "in_general": "Bands and any moments are made self-consistent in the hybrid from the ground state's magnetic order, with atoms held and without spin–orbit coupling. The less a crystal screens, the more exact exchange it needs. In our tests against 125 nonmagnetic solids' measured gaps, HSE06 was mostly nearer where PBE0 gave under 5 eV, which averaged 0.5 too wide. PBE0 was nearer above. Beyond 6.5 eV both fell short. The DFT code gives the levels and the moments, and our own scripts find the band edges among them.", "caveats": ["Spin–orbit coupling, which is left out, may narrow this gap. In our tests on 186 insulators with lead, pooled over methods from PBE and r²SCAN to hybrids and G₀W₀, it took 0.3 eV off the gap in the median, and up to 1.4."]}, "notes": ["The DFT code calculated the crystal as relaxed in r²SCAN+rVV10, with no atom moved, in r²SCAN0, which has 25% exact exchange at every range, with the rest of exchange and correlation from r²SCAN."], "structure": {"cell": {"a": 13.597, "c": 17.244}, "sites": [["Cs", "6a", 0, 0, 0.25], ["Cs", "18e", 0.3769, 0, 0.25], ["Pb", "6b", 0, 0, 0], ["Br", "36f", 0.0297, 0.1948, 0.398]], "relaxed_in": "r²SCAN+rVV10", "starting_structure": "a measured one from the Crystallography Open Database"}, "values": {"band_gap_by_r²SCAN0_in_eV": 5.66}, "notes_on_the_results": {"notes": ["Band gap (r²SCAN0): 5.66 eV, indirect, from the zone-boundary point k = (0, 0, 1.5) to Γ. The least direct gap is 5.68 eV, at Γ. Spin–orbit coupling, which is left out, may narrow this gap. In our tests on 186 insulators with lead, pooled over methods from PBE and r²SCAN to hybrids and G₀W₀, it took 0.3 eV off the gap in the median, and up to 1.4. r²SCAN+rVV10's own gap is 4.20 eV, and direct. Here k is in the reciprocal axes of the conventional cell."]}, "run_times": {"this_calculation": ["r²SCAN0 single point (22 atoms, 2×2×2 k-mesh): 18 s on 32 vCPUs (AMD EPYC)."]}}